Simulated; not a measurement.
{"material": "amorphous As₃₂Sb₃₁Te₃₇", "family": "infrared chalcogenide glasses", "design": {"base": "As", "second": "Te", "second_percent": 37, "third": "Sb", "third_percent": 31, "fourth": null, "fourth_percent": 0}, "nominal_atomic_percent": {"As": 32.0, "Sb": 31.0, "Te": 37.0}, "method": "One cell of this glass, which learned potentials quenched from the melt and DFT then relaxed. One cell's values scatter about the glass's. The melts were cooled under a load, which was chosen to bring six trial glasses near their measured densities. So fast a quench leaves more disorder than a real glass has, and the composition may really crystallise or unmix. VASP then calculated the cells in r²SCAN+rVV10 at one k-point, without spin. A cell counts as relaxed if no force is over 0.15 eV/Å. A learned potential proposes how the ions follow a strain or a field, and directions in which it slides are pinned. That can leave one cell's modulus a fifth too high. The moduli are Voigt's averages, an upper bound. Neighbours are counted within 0.4 Å of the sum of their covalent radii but not across four-membered rings, and their means are over the atoms. The mean bond length averages each kind of bond's median. The formation energy is from the elements' crystals and molecules, whose runs had their own cutoff and k-meshes, with no correction. The electrons' responses are plain r²SCAN's. The spectrum is of independent electrons on a finer mesh, with the empty bands raised by HSE06's shift. Tauc's line is fitted where α is 100,000 to 400,000 per cm. The index is at 1550 nm, from that spectrum alone. The index leaves out the defects' absorption, below the Tauc gap or under 0.25 eV in r²SCAN. A nearly gapless cell's index can be a fifth from the others'.", "check_against_measurements": {"summary": "Against measurements on chalcogenide films and glasses, this method's mean error, and its root-mean-square error in a change, were: density 3% low and 4% (32 cases, and 1 with no value); Young's modulus 14% low and 20% (32 cases); index 7% high and 11% (18 cases); dielectric constant κ 4% high and 24% (8 cases, and 2 with no value); Tauc gap 22% low and 29% (27 cases). Over amorphous materials of all sorts, they were 1% high and 2% for 50 bond lengths, and 1% high and 13% for 53 coordination numbers. Between like materials the Tauc gap did no better than predicting no change. There were too few cases to judge dielectric constant κ. No formation energy or thermal conductivity was compared.", "properties": {"density": {"bar": "met", "least_change_taken_as_resolved": "10%"}, "Young's modulus": {"bar": "missed, with an error in a change of 20%, against a bar of 13% and 44% for predicting no change", "least_change_taken_as_resolved": "22%"}, "refractive index": {"bar": "missed, with an error in a change of 11%, against a bar of 3.5% and 22% for predicting no change", "least_change_taken_as_resolved": "13%"}, "mean bond length": {"bar": "missed, with an error in a change of 2.7% among films, against a bar of 2% and 22% for predicting no change", "least_change_taken_as_resolved": "4%"}, "mean coordination number": {"bar": "missed, with an error in a change of 13% (15% among films), against a bar of 10% and 69% for predicting no change", "least_change_taken_as_resolved": "17%"}}, "failed": {"Tauc gap, between like materials": "an error in a change of 29%, against a bar of 9% and 24% for predicting no change"}}, "atoms_in_the_cell": {"As": 32, "Sb": 32, "Te": 37}, "density_g_per_cm3": 5.64, "youngs_modulus_gpa": 21.849, "mean_coordination": 2.812, "mean_bond_length_angstrom": 2.762, "formation_energy_ev_per_atom": 0.074, "bulk_modulus_gpa": 19.645, "shear_modulus_gpa": 8.31, "failures": [], "structure_from_the_learned_potential": {"cubic_cell_side_angstrom": 14.606, "positions_angstrom": {"As": [[14.59, 4.706, 4.008], [13.099, 2.184, 11.707], [7.048, 10.977, 13.633], [8.248, 13.226, 8.362], [8.066, 13.746, 12.362], [7.345, 11.676, 6.729], [3.234, 1.708, 14.431], [0.418, 14.372, 8.669], [7.891, 2.501, 8.038], [2.107, 1.82, 12.197], [2.408, 6.694, 8.836], [7.177, 7.681, 1.888], [10.902, 1.89, 10.612], [12.418, 4.352, 2.769], [1.709, 3.662, 2.601], [2.479, 13.296, 9.468], [5.642, 8.951, 13.897], [5.939, 2.246, 12.032], [14.592, 0.065, 14.266], [6.747, 0.47, 8.904], [2.312, 14.054, 0.225], [9.406, 1.93, 13.629], [7.907, 1.15, 10.973], [13.773, 13.661, 10.634], [2.204, 4.636, 10.192], [1.546, 14.002, 12.468], [7.502, 11.521, 2.919], [10.348, 14.281, 13.176], [11.762, 13.3, 2.255], [5.931, 5.652, 10.538], [8.933, 1.705, 1.439], [5.422, 0.672, 13.839]], "Sb": [[4.631, 5.887, 7.509], [13.333, 8.111, 7.141], [14.15, 4.78, 11.084], [3.671, 6.165, 11.919], [14.145, 6.108, 1.136], [6.581, 9.255, 3.99], [11.604, 3.55, 13.529], [14.181, 2.381, 5.52], [2.227, 13.273, 5.179], [5.768, 12.323, 1.011], [10.996, 4.877, 6.648], [6.248, 13.118, 4.707], [13.976, 10.86, 10.632], [1.057, 5.725, 6.689], [4.504, 9.33, 11.464], [13.87, 9.453, 3.015], [13.44, 12.283, 0.293], [9.26, 8.519, 4.968], [6.285, 2.231, 1.225], [8.18, 11.67, 10.619], [10.706, 13.865, 6.933], [11.367, 7.614, 11.548], [0.075, 12.303, 6.893], [9.448, 13.339, 0.926], [3.809, 3.737, 4.308], [4.822, 11.155, 7.608], [6.931, 5.309, 3.127], [6.973, 8.122, 10.509], [9.303, 9.548, 7.804], [0.821, 8.078, 13.223], [10.53, 2.049, 7.925], [7.309, 4.91, 12.776]], "Te": [[12.802, 2.249, 1.263], [9.783, 7.538, 2.054], [8.625, 0.165, 4.559], [11.322, 2.789, 4.644], [3.835, 10.934, 4.811], [12.05, 7.037, 4.867], [11.951, 10.57, 7.644], [14.172, 7.816, 10.467], [12.787, 8.233, 14.376], [0.916, 1.244, 3.218], [1.942, 10.744, 8.844], [5.349, 12.013, 10.712], [13.089, 14.103, 5.292], [9.28, 10.496, 0.287], [10.017, 4.426, 10.83], [0.692, 9.33, 5.501], [10.079, 7.059, 8.91], [8.529, 7.528, 13.046], [11.386, 10.994, 3.493], [8.12, 5.972, 5.647], [5.983, 8.415, 7.638], [1.795, 7.703, 1.599], [9.24, 4.496, 1.645], [3.879, 10.2, 0.865], [7.174, 2.297, 5.531], [13.527, 4.258, 8.044], [4.009, 1.531, 10.401], [1.187, 10.887, 12.826], [3.686, 6.58, 4.859], [4.784, 5.08, 14.285], [4.703, 0.655, 2.947], [2.457, 3.142, 6.739], [0.721, 11.766, 2.338], [0.798, 4.668, 13.688], [11.345, 13.444, 9.745], [3.87, 14.15, 7.322], [11.388, 10.458, 11.974]]}}, "structure_relaxed_by_dft": {"cubic_cell_side_angstrom": 14.802, "positions_angstrom": {"As": [[14.793, 4.834, 3.697], [13.09, 2.576, 11.847], [7.759, 10.854, 13.874], [8.389, 13.132, 8.573], [8.248, 13.829, 12.597], [7.481, 11.625, 6.864], [3.51, 1.786, 14.615], [0.666, 14.739, 8.879], [7.71, 2.226, 8.133], [2.296, 2.092, 12.437], [2.165, 6.511, 8.825], [7.68, 7.78, 1.919], [10.839, 2.004, 10.768], [12.494, 4.458, 2.752], [1.614, 3.5, 2.367], [2.665, 13.603, 9.746], [6.558, 8.684, 14.109], [6.205, 2.163, 12.144], [0.293, 0.255, 14.711], [6.8, 0.118, 9.08], [2.63, 14.276, 0.136], [9.448, 1.957, 13.816], [8.057, 0.917, 11.032], [14.088, 14.109, 10.768], [1.918, 4.474, 10.231], [1.566, 14.504, 12.67], [7.593, 11.452, 3.003], [10.499, 14.54, 13.391], [12.051, 13.866, 2.267], [5.915, 5.447, 10.493], [9.064, 1.935, 1.474], [5.624, 0.625, 13.945]], "Sb": [[4.363, 5.74, 7.458], [13.267, 8.28, 7.42], [14.145, 5.03, 11.195], [3.586, 6.103, 11.753], [14.201, 6.402, 1.182], [5.975, 9.321, 3.314], [11.511, 3.766, 13.695], [14.216, 2.379, 5.373], [2.244, 13.462, 5.397], [6.227, 12.382, 0.854], [11.03, 4.936, 6.663], [6.39, 13.089, 4.782], [14.527, 11.251, 11.011], [0.722, 5.653, 6.671], [4.937, 9.234, 11.941], [13.863, 9.949, 3.294], [13.751, 12.743, 0.43], [8.259, 8.429, 5.493], [6.324, 2.138, 1.235], [8.386, 11.631, 11.024], [10.673, 14.071, 7.135], [12.053, 8.1, 11.845], [0.095, 12.598, 7.179], [9.759, 13.476, 0.947], [3.63, 3.628, 4.176], [4.925, 11.289, 7.745], [6.891, 5.45, 2.988], [7.005, 7.912, 10.383], [9.388, 9.36, 8.082], [1.201, 8.462, 13.682], [10.392, 2.065, 8.076], [7.3, 4.838, 12.78]], "Te": [[12.976, 2.551, 1.029], [10.001, 8.052, 3.258], [8.756, 14.797, 4.616], [11.313, 2.879, 4.579], [3.782, 11.06, 5.071], [12.359, 6.945, 5.039], [11.719, 10.616, 7.139], [14.653, 8.326, 10.679], [13.298, 8.836, 14.519], [0.797, 1.151, 3.177], [2.045, 11.054, 9.055], [5.545, 11.885, 11.103], [13.241, 14.428, 5.602], [9.962, 10.66, 0.503], [9.766, 4.407, 10.777], [0.49, 9.639, 5.744], [10.822, 7.12, 9.05], [8.701, 7.443, 12.984], [11.555, 11.657, 3.628], [7.973, 5.619, 5.684], [5.598, 8.31, 7.756], [1.723, 7.9, 1.737], [9.078, 4.588, 1.399], [4.382, 10.218, 0.981], [7.11, 2.006, 5.605], [13.56, 4.117, 8.11], [4.133, 1.82, 10.568], [1.531, 11.316, 13.202], [3.505, 6.442, 4.782], [4.754, 5.328, 14.241], [4.872, 0.277, 2.773], [2.222, 3.092, 6.605], [0.766, 12.015, 2.466], [0.688, 5.076, 13.799], [11.693, 13.75, 9.877], [4.001, 14.281, 7.506], [11.63, 10.9, 11.733]]}}, "run_times": ["melt and quench on a learned NEP in LAMMPS, and an anneal on PET-MAD-S 1.6, 6 runs (98 to 101 atoms): 1,056 to 2,069 s each on 4 vCPUs (AMD EPYC).", "r²SCAN+rVV10 relaxation in VASP, 6 runs (98 to 101 atoms): 627 to 1,814 s each on 16 vCPUs (AMD EPYC, Intel Xeon).", "r²SCAN response to a field in VASP, with no result, 2 runs: 103 to 107 s each on 16 vCPUs (AMD EPYC).", "r²SCAN+rVV10 elastic constants in VASP, 6 runs (98 to 101 atoms): 729 to 1,518 s each on 16 vCPUs (AMD EPYC).", "HSE06 levels in VASP, 4 runs (98 to 99 atoms): 177 to 212 s each on 16 vCPUs (AMD EPYC, Intel Xeon).", "r²SCAN optical spectrum in VASP, 4 runs (98 to 99 atoms): 559 to 1,339 s each on 16 vCPUs (AMD EPYC).", "r²SCAN response to a field in VASP, 2 runs (98 to 99 atoms): 2,437 to 3,815 s each on 16 vCPUs (AMD EPYC).", "r²SCAN+rVV10 force constants in VASP, 2 runs (98 to 99 atoms): 675 to 1,941 s each on 16 vCPUs (AMD EPYC)."]}